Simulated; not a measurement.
{"formula": "TlPbI3", "space_group": "Cmcm", "property": "relaxed structure and ground state", "method": {"name": "r²SCAN0", "program": "dft", "in_general": "The crystal is relaxed with density functional theory in a plane-wave PAW code, using r²SCAN0, a hybrid of r²SCAN with a quarter of exact exchange, with spin. DFT starts from a learned potential's guess (PET-MAD or PET-OMat) where that lies near the starting structure, and from the starting structure too where the guess goes far. A few collinear magnetic orders are tried wherever a moment survives, and the relaxation keeps the starting symmetry unless such an order lowers it. All this is at 0 K, for perfectly ordered crystals, without zero-point energy, spin–orbit coupling, a Hubbard U or long-range dispersion forces. Here r²SCAN relaxes each crystal first and searches its magnetic orders. r²SCAN0 then relaxes it again on a coarser k-mesh, and its energy is corrected to the usual mesh by the change that r²SCAN shows between the two. In HSE06, where we tested it, that leaves an error of about 2 meV per atom in an insulator, and up to 20 in a metal. Where both functionals give a crystal no moments and a gap of over 0.15 eV, and r²SCAN shows that the coarser mesh displaces its structure, that is corrected in the same way.", "caveats": ["Spin–orbit coupling, which is left out, may narrow this gap. In our tests on 186 insulators with lead, pooled over methods from PBE and r²SCAN to hybrids and G₀W₀, it took 0.3 eV off the gap in the median, and up to 1.4."]}, "structure": {"cell": {"a": 4.659, "b": 15.257, "c": 11.86}, "sites": [["Tl", "4c", 0, 0.2493, 0.25], ["Pb", "4a", 0, 0, 0], ["I", "4c", 0, 0.9187, 0.25], ["I", "8f", 0, 0.3597, 0.5584]], "relaxed_in": "r²SCAN0", "starting_structure": "a measured one from the Crystallography Open Database", "before_relaxation": {"space_group": "Cmcm", "cell": {"a": 4.625, "b": 14.885, "c": 11.857}, "sites": [["Tl", "4c", 0, 0.2489, 0.25], ["Pb", "4a", 0, 0, 0], ["I", "4c", 0, 0.9224, 0.25], ["I", "8f", 0, 0.3564, 0.5565]]}}, "values": {"volume_Å3_per_atom": 42.15, "density_g_per_cm3": 6.24, "formation_energy_eV_per_atom": -0.822, "band_gap_eV": 3.7, "least_direct_gap_eV": 3.75, "magnetic_order": "none"}, "measured": ["Measured at an unlisted temperature: a = 4.625 Å, b = 14.885 Å and c = 11.857 Å (Zeitschrift für Naturforschung B 32, 975, 1977; COD 7221381). The relaxed volume is 3.3% larger. In the measured cell, the relaxed fractional coordinates put every atom within 0.06 Å of its measured place."], "notes_on_the_results": {"notes": ["Relaxed TlPbI₃: space group Cmcm, 10 atoms in the primitive cell, 42.15 Å³ per atom, 6.24 g/cm³", "Neighbours: Tl has 8 I (2 at 3.48, 4 at 3.65 and 2 at 4.03 Å). Pb has 6 I (2 at 3.21 and 4 at 3.24 Å) [PbI₆ octahedron, angles 87 to 93°]. I1 has 2 Pb at 3.21 Å and 2 Tl at 3.48 Å. I2 has 2 Pb at 3.24 Å (92° apart) and 3 Tl (2 at 3.65 and 1 at 4.03 Å).", "Formation energy: −0.822 eV per atom, from hcp Tl (space group P6_3/mmc), fcc Pb (space group Fm-3m) and solid I₂ (space group Cmce).", "Magnetism: no moments.", "r²SCAN had relaxed the crystal to 42.23 Å³ per atom.", "Band gap (r²SCAN0): 3.70 eV, indirect, from a point near k = (0.22, 0, 0) to the zone-boundary point k = (0, 1, 0). The least direct gap is 3.75 eV, at the zone-boundary point k = (0, 1, 0). Spin–orbit coupling, which is left out, may narrow this gap. In our tests on 186 insulators with lead, pooled over methods from PBE and r²SCAN to hybrids and G₀W₀, it took 0.3 eV off the gap in the median, and up to 1.4. On this structure r²SCAN's gap is 2.53 eV, and direct. Here k is in the reciprocal axes of the conventional cell."]}, "run_times": {"this_calculation": ["r²SCAN single point, 3 runs (10 atoms): from 15 s (24 k-points, spin-polarised) to 32 s (96 k-points) on 4 vCPUs (AMD EPYC), summing to 62 s.", "r²SCAN relaxation (10 atoms, 24 k-points, 5 steps): 39 s on 4 vCPUs (AMD EPYC).", "r²SCAN relaxation (10 atoms, 96 k-points, 2 steps): 6 s on 16 vCPUs (AMD EPYC).", "r²SCAN0 relaxation (10 atoms, 12 k-points, 4 steps): 47 s on 16 vCPUs (AMD EPYC).", "r²SCAN single point with band energies, 2 runs (10 atoms, 24 k-points): 16 s (bands at 4 k-points) and 49 s (bands at 49 k-points) on 4 vCPUs (AMD EPYC).", "r²SCAN0 single point with band energies (10 atoms, 24 k-points, bands at 2 k-points): 25 s on 16 vCPUs (AMD EPYC).", "Together these used 32 vCPU-minutes."]}}